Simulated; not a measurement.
{"formula": "Cs2NaFe(CN)6", "space_group": "P2_1/c", "property": "Bader charges", "method": {"name": "r²SCAN, with Bader's analysis of the density", "program": "our DFT code", "known_error": "In our tests on over 100 crystals, our DFT code's and VASP's mean charges of an element differed by 0.01 e in the median, and by about 0.3 e at most, in perchlorates, where our DFT code's match a calculation with all the electrons."}, "notes": ["A Bader charge is not an oxidation state: in a salt it's usually smaller, and in an alloy it also counts how the atoms share the space.", "Our own script averages the atoms' charges, and gives any maximum of the density on a bond between two like atoms of a non-metal or metalloid to those atoms.", "The remaining notes are on the crystal's structure and ground state.", "r²SCAN can choose the wrong magnetic order, or give one to a crystal that really has none."], "caution": "The crystal's structure or ground state is in some doubt; see the notes after the results.", "values": {"mean_charges_e": {"Cs": 0.91, "Na": 0.9, "Fe": 1.22, "C": 0.8, "N": -1.46}, "mean_basin_volumes_Å3": {"Cs": 39.9, "Na": 8.6, "Fe": 7.8, "C": 11.0, "N": 23.8}}, "structure": {"cell": {"a": 7.385, "b": 7.834, "c": 13.051, "beta": 123.8}, "sites": [["Cs", "4e", 0.2318, 0.0577, 0.7497], ["Na", "2a", 0, 0, 0], ["Fe", "2d", 0.5, 0, 0.5], ["C", "4e", 0.2699, 0.1429, 0.4767], ["C", "4e", 0.3349, 0.703, 0.9736], ["C", "4e", 0.369, 0.0083, 0.326], ["N", "4e", 0.1293, 0.2296, 0.4621], ["N", "4e", 0.2339, 0.6739, 0.4574], ["N", "4e", 0.2914, 0.0164, 0.2204]], "relaxed_in": "r²SCAN", "starting_structure": "a calculated one from the Materials Cloud three-dimensional crystals database, as copied in the data set Massive Atomic Diversity"}, "ground_state": {"method": "r²SCAN", "program": "our DFT code", "energy_above_hull_meV_per_atom": 95, "magnetic_order": "ferromagnetic", "kind_of_order_is_decided_in_this_method": false}, "notes_on_the_results": {"notes": ["The basins leave out 3% of the cell, where the density is under 0.001 electrons per bohr³.", "The remaining notes are on the crystal's structure and ground state.", "The crystal's relaxation began in space group P4/mnc with 32 atoms in the primitive cell, and didn't keep that symmetry.", "The magnetic order is undecided, since the lowest states are too close to rank with confidence. The spins lie 7.6 Å or more apart and hardly couple, so they would be paramagnetic at all but the lowest temperatures.", "Without a U, the gap in r²SCAN of a compound with moments on an open d shell can be several times too narrow."]}, "run_times": {"this_property": ["Our DFT code, r²SCAN single point with Bader charges (128 atoms, 32 k-points, spin-polarised): 11 min on 32 vCPUs (AMD EPYC)."]}}